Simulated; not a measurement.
{"formula": "ScPdGe", "space_group": "P-62m", "property": "surface energy and work function", "of": {"face": "(1 0 -1 0)", "terminations": ["half a plane of Pd, with Ge at 0.49 Å beneath it as cut", "half a plane of Pd, with ScPdGe at 1.45 Å beneath it as cut"]}, "method": {"name": "r²SCAN on a slab", "program": "dft", "known_error": "In our r²SCAN tests, work functions were 0.2 eV too low on average and up to 0.7 (37 faces of 16 crystals), and five elements' mean surface energies within 21% of measurement; compounds' are untested."}, "notes": ["The surface stress is rough: in our test on one face of a metal, it went from 0.8 to 1.9 N/m with the mesh and the thickness.", "The cut leaves half of one plane on each side, and a face that ends in a whole plane can have very different values.", "The cut breaks 18.9 Sc–Pd (2.96 to 3.16 Å), 11.3 Pd–Ge (2.57 to 2.58 Å), 11.3 Sc–Ge (2.81 to 2.84 Å), 7.6 Sc–Sc (3.47 Å) and 3.8 Pd–Pd (2.89 Å) bonds per nm², for the two new faces together.", "The slab's two sides differ, so its energy and stress are their means, and any pair of numbers is in the order of the terminations.", "The slab is bare and stoichiometric. A learned potential (PET-OMat) chose its cut and starting positions, from which r²SCAN relaxed it, with its middle held. A reconstruction may have been missed, and no other thickness was tried."], "caution": "The crystal's structure or ground state is in some doubt; see the notes after the results.", "structure": {"cell": {"a": 6.71, "c": 3.945}, "sites": [["Sc", "3f", 0.4231, 0, 0], ["Pd", "3g", 0.7515, 0, 0.5], ["Ge", "1a", 0, 0, 0], ["Ge", "2d", "1/3", "2/3", 0.5]], "relaxed_in": "r²SCAN", "starting_structure": "a calculated one from the Materials Project", "slab": {"atoms": 54, "thickness_A": 17.4, "surface_cell": {"a": 6.71, "b": 7.89, "gamma": 90.0}}}, "values": {"mean_surface_energy_J_per_m2": 1.64, "work_function_eV": [4.19, 4.2], "mean_tensile_surface_stress_averaged_over_directions_N_per_m": 1.5, "outer_atoms_move_out_from_slab_middle_A": [{"Pd": -0.21}, {"Pd": -0.29}]}, "ground_state": {"method": "r²SCAN", "program": "dft", "energy_above_hull_meV_per_atom": 0, "magnetic_order": "none"}, "notes_on_the_results": {"notes": ["Another cut of this face gives 1.64 J/m², as the mean of its two sides.", "The remaining notes are on the crystal's structure and ground state.", "Learned potentials relaxed some other structures of this formula and put them higher, and DFT didn't calculate them, so one may still be lower."]}, "run_times": {"this_property": ["The learned potential PET-OMat, first guess at the structure, which DFT may not use (9 atoms): 8 s on 4 vCPUs (Intel Xeon).", "The learned potential PET-OMat, screening and relaxations of candidate slabs, 3 runs (at most 112 atoms): from 27 s (1 face) to 3.6 min (11 faces) on 16 vCPUs, summing to 5.1 min.", "r²SCAN relaxation in a fixed cell, 4 runs (cell with vacuum): from 32 s (27 atoms, 60 k-points, 4 steps) to 3.3 min (54 atoms, 30 k-points, 5 steps) on 16 vCPUs, summing to 5.5 min.", "r²SCAN single point, 5 runs: from 49 s (18 atoms, 756 k-points) to 2.2 min (45 atoms, 49 k-points, cell with vacuum) on 16 vCPUs, summing to 7.0 min.", "r²SCAN single point, 3 runs (9 atoms): from 46 s (1,377 k-points) to 3.0 min (1,512 k-points) on 4 vCPUs (Intel Xeon), summing to 5.7 min.", "Together these used 5.1 vCPU-hours.", "These runs were for 4 cuts of its faces together."]}}